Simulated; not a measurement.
{"formula": "Ag2CuF4", "space_group": "Cmmm", "property": "Bader charges", "method": {"name": "r²SCAN+U (U = 3 eV on Cu), with Bader's analysis of the density", "program": "our DFT code", "known_error": "In our tests on over 100 crystals, our DFT code's and VASP's mean charges of an element differed by 0.01 e in the median, and by about 0.3 e at most, in perchlorates, where our DFT code's match a calculation with all the electrons."}, "notes": ["A Bader charge is not an oxidation state: in a salt it's usually smaller, and in an alloy it also counts how the atoms share the space.", "Our own script averages the atoms' charges, and gives any maximum of the density on a bond between two like atoms of a non-metal or metalloid to those atoms.", "The remaining notes are on the crystal's structure and ground state.", "In our tests on five chlorides and bromides, the gap in r²SCAN with a U was up to 1.5 eV too narrow. We have tested no fluoride, whose gap may be several eV too narrow.", "r²SCAN+U can choose the wrong magnetic order, or give one to a crystal that really has none.", "Where Cu is beyond divalent, the gap and the moments can be false: r²SCAN with a U gave both to LaCuO₃, whose films are paramagnetic metals (Wang et al., arXiv:2504.07369, 2025)."], "caution": "The crystal's structure or ground state is in some doubt; see the notes after the results.", "structure": {"cell": {"a": 6.473, "b": 9.504, "c": 3.007}, "sites": [["Ag", "4i", 0, 0.1578, 0], ["Cu", "2c", 0.5, 0, 0.5], ["F", "4f", 0.25, 0.25, 0.5], ["F", "4g", 0.313, 0, 0]], "relaxed_in": "r²SCAN+U (U = 3 eV on Cu)", "starting_structure": "a calculated one from the Alexandria database"}, "values": {"mean_charges_e": {"Ag": 0.76, "Cu": 1.39, "F": -0.73}, "mean_basin_volumes_Å3": {"Ag": 17.4, "Cu": 10.5, "F": 11.8}}, "ground_state": {"method": "r²SCAN+U", "program": "our DFT code", "energy_above_hull_meV_per_atom": 119, "magnetic_order": "ferromagnetic", "kind_of_order_is_decided_in_this_method": false}, "notes_on_the_results": {"notes": ["The remaining notes are on the crystal's structure and ground state.", "The crystal lies 119 meV per atom above another structure of this formula, one from our own calculations in space group P2_1/c.", "The magnetic order is undecided, since the lowest states are too close to rank with confidence."]}, "run_times": {"this_property": ["Our DFT code, r²SCAN+U single point with Bader charges (7 atoms, 960 k-points, spin-polarised): 17 s on 16 vCPUs (AMD EPYC)."]}}